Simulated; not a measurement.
{"formula": "C13H12N2O4S2", "space_group": "P-1", "property": "band gap", "method": {"name": "HSE06, without phonons or spin–orbit coupling, but for the values that name the coupling", "program": "dft", "known_error": ""}, "notes": ["Coordinates of k are in the reciprocal axes of the conventional cell."], "values": {"band_gap_eV": 2.88, "gap_type": "indirect", "valence_top_at": "zone-boundary point k = (0.5, 0, 0.5)", "conduction_bottom_at": "zone-boundary point k = (0, 0.5, 0)", "least_direct_gap_eV": 2.94, "least_direct_gap_at": "zone-boundary point k = (0.5, 0, 0.5)", "band_gap_with_spin_orbit_eV": 2.88}, "structure": {"cell": {"a": 7.822, "b": 9.981, "c": 10.546, "alpha": 75.89, "beta": 65.3, "gamma": 70.72}, "sites": [["C", "2i", -0.012, 0.0599, 0.226], ["C", "2i", 0.0313, 0.3195, 0.4483], ["C", "2i", 0.008, 0.8307, 0.1831], ["C", "2i", 0.0907, 0.0564, 0.7362], ["C", "2i", 0.1617, 0.0634, 0.1104], ["C", "2i", 0.1617, 0.6215, 0.0566], ["C", "2i", 0.182, 0.8336, 0.0648], ["C", "2i", 0.2594, 0.9513, 0.0295], ["C", "2i", 0.3672, 0.574, 0.7356], ["C", "2i", 0.3915, 0.9488, 0.3668], ["C", "2i", 0.4314, 0.4729, 0.8492], ["C", "2i", 0.4881, 0.3555, 0.3778], ["C", "2i", 0.4595, 0.7254, 0.4977], ["H", "2i", 0.0395, 0.5672, 0.5678], ["H", "2i", 0.087, 0.8497, 0.7143], ["H", "2i", 0.068, 0.2701, 0.3557], ["H", "2i", 0.0615, 0.7329, 0.4576], ["H", "2i", 0.2246, 0.0591, 0.6464], ["H", "2i", 0.2191, 0.156, 0.0837], ["H", "2i", 0.2437, 0.9495, 0.3842], ["H", "2i", 0.4018, 0.0556, 0.3637], ["H", "2i", 0.3939, 0.9524, 0.9396], ["H", "2i", 0.4921, 0.9033, 0.27], ["H", "2i", 0.5027, 0.3672, 0.8134], ["H", "2i", 0.4645, 0.4919, 0.1321], ["O", "2i", 0.2055, 0.3009, 0.4735], ["O", "2i", 0.2054, 0.5998, 0.7331], ["O", "2i", 0.4447, 0.8648, 0.4838], ["O", "2i", 0.432, 0.6694, 0.4212], ["N", "2i", 0.2642, 0.7144, 0.9953], ["N", "2i", 0.3266, 0.3708, 0.3644], ["S", "2i", 0.0509, 0.3282, 0.7968], ["S", "2i", 0.2285, 0.4515, 1.0095]], "relaxed_in": "r²SCAN+rVV10", "starting_structure": "a measured one from the Crystallography Open Database"}, "ground_state": {"method": "r²SCAN+rVV10", "program": "dft", "energy_above_hull_meV_per_atom": 317, "band_gap_eV": 2.0, "magnetic_order": "none"}, "notes_on_the_results": {"notes": ["Spin–orbit coupling doesn't change the gap in r²SCAN on this structure, and so is taken not to change HSE06's.", "The remaining notes are on the crystal's structure and ground state.", "Its volume ends 8% smaller than in the measured structure from which it began. The calculation leaves out thermal and zero-point expansion."]}, "run_times": {"this_property": ["HSE06 single point with band energies (66 atoms, 18 k-points, bands at 6 k-points): 73 s on 32 vCPUs (Intel Xeon).", "r²SCAN single point, 2 runs (66 atoms): 18 s (18 k-points) and 34 s (60 k-points) on 16 vCPUs (Intel Xeon).", "r²SCAN single point with band energies, 3 runs (66 atoms, 18 k-points): from 28 s (bands at 30 k-points) to 49 s (bands at 94 k-points) on 16 vCPUs (Intel Xeon), summing to 1.9 min.", "r²SCAN+SOC single point with band energies (66 atoms, 18 k-points, with a search for the band edges over many further k-points): 44 s on 16 vCPUs (Intel Xeon).", "Together these used 95 vCPU-minutes.", "Of these, the runs added for a study of the band edges with spin–orbit coupling (methods run: r²SCAN, r²SCAN+SOC) used 56 vCPU-minutes.", "A calculation may also rest on runs that weren't added for it."]}}